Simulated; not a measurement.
{"series": "A free film of polar orthorhombic (Pca2₁) ZrO2 with (011) faces, 8 layers of cations thick, with 1 × (OH⁻ added on the polarisation's positive face and H⁺ added on its negative one) in the cell", "what_changes": "the strain", "about": "These values are gathered from the members' own records, and the series may have further members that aren't given here. A pair of members is compared in the methods that have both. The methods disagree on it if two put it in opposite orders, each by more than any stated margin, and it's otherwise too close to tell if one is within that margin. Signs are counted likewise. A percentage is null where the mean size is within the margin. Agreement between methods doesn't show that they're right.", "quantities": [{"quantity": "the mean surface energy of its two faces, against free H2O at 0 K, in J/m²", "methods_and_checks": ["Single points, in VASP unless another code is named, on r²SCAN+rVV10 structures that the learned potential PET-MAD searched, at 0 K with static nuclei. One-shot HSE06 is HSE06's energy and levels on r²SCAN+rVV10's orbitals, without self-consistency. It hasn't been checked against measurements. A search with twice the effort, from another seed, found a lower form, by over 0.02 J/m², in 3 of 34 films with an ending or moved ions that keep their phase. The largest gain was 0.09 J/m², or 8% of their mean surface energy. The records give the forms so found, but a film with no such start may have missed as much."], "members": [{"member": "at -3% biaxial strain", "note": "A film that we count as having left this phase is 0.06 J/m² lower in r²SCAN+rVV10. The bare film that its change counts from is only metastable, 0.80 J/m² over one that has left the phase, in r²SCAN+rVV10.", "r²SCAN+rVV10": 1.285, "r²SCAN": 1.051, "PBEsol": 0.994, "LDA": 1.202, "one-shot HSE06": 0.989, "HSE06": 0.983}, {"member": "at -1.5% biaxial strain", "note": "The bare film that its change counts from is only metastable, 0.57 J/m² over one that has left the phase, in r²SCAN+rVV10.", "r²SCAN+rVV10": 1.325, "r²SCAN": 1.108, "PBEsol": 1.029, "LDA": 1.193, "one-shot HSE06": 1.027, "HSE06": 1.024}, {"member": "at its crystal's own lattice", "note": "The bare film that its change counts from is only metastable, 0.37 J/m² over one that has left the phase, in r²SCAN+rVV10.", "r²SCAN+rVV10": 1.339, "r²SCAN": 1.127, "PBEsol": 1.049, "LDA": 1.21, "one-shot HSE06": 1.049, "HSE06": 1.046}, {"member": "at +1.5% biaxial strain", "r²SCAN+rVV10": 1.348, "r²SCAN": 1.142, "PBEsol": 1.063, "LDA": 1.218, "one-shot HSE06": 1.065, "HSE06": 1.063}, {"member": "at +3% biaxial strain", "note": "Its faces have over 11 μC/cm² of uncancelled charge."}, {"member": "with its lattice free", "r²SCAN+rVV10": 1.297, "r²SCAN": 1.096, "PBEsol": 0.999, "LDA": 1.134, "one-shot HSE06": 1.01, "HSE06": 1.008}], "agreement": {"margin": 0.02, "all methods": {"on_each_member's_sign": {"agree": 5, "disagree": 0}, "on_each_pair's_order": {"agree": 3, "disagree": 1, "too_close_to_tell": 6}}, "r²SCAN against r²SCAN+rVV10": {"on_each_member's_sign": {"agree": 5, "disagree": 0}, "on_each_pair's_order": {"agree": 6, "disagree": 0, "too_close_to_tell": 4}, "mean_difference": -0.214, "mean_absolute_difference_as_percent_of_the_mean_size": 16.2, "mean_absolute_difference_in_changes_between_members_as_percent_of_their_mean_size": 45.8}, "PBEsol against r²SCAN+rVV10": {"on_each_member's_sign": {"agree": 5, "disagree": 0}, "on_each_pair's_order": {"agree": 7, "disagree": 0, "too_close_to_tell": 3}, "mean_difference": -0.292, "mean_absolute_difference_as_percent_of_the_mean_size": 22.1, "mean_absolute_difference_in_changes_between_members_as_percent_of_their_mean_size": 19.0}, "LDA against r²SCAN+rVV10": {"on_each_member's_sign": {"agree": 5, "disagree": 0}, "on_each_pair's_order": {"agree": 4, "disagree": 0, "too_close_to_tell": 6}, "mean_difference": -0.127, "mean_absolute_difference_as_percent_of_the_mean_size": 9.7, "mean_absolute_difference_in_changes_between_members_as_percent_of_their_mean_size": 97.0}, "one-shot HSE06 against r²SCAN+rVV10": {"on_each_member's_sign": {"agree": 5, "disagree": 0}, "on_each_pair's_order": {"agree": 6, "disagree": 0, "too_close_to_tell": 4}, "mean_difference": -0.291, "mean_absolute_difference_as_percent_of_the_mean_size": 22.1, "mean_absolute_difference_in_changes_between_members_as_percent_of_their_mean_size": 23.2}, "HSE06 against r²SCAN+rVV10": {"on_each_member's_sign": {"agree": 5, "disagree": 0}, "on_each_pair's_order": {"agree": 6, "disagree": 0, "too_close_to_tell": 4}, "mean_difference": -0.294, "mean_absolute_difference_as_percent_of_the_mean_size": 22.3, "mean_absolute_difference_in_changes_between_members_as_percent_of_their_mean_size": 27.4}}}, {"quantity": "the film's energy over the compound's usual crystal, against free H2O at 0 K, in meV per cation", "methods_and_checks": ["Single points, in VASP unless another code is named, on r²SCAN+rVV10 structures that the learned potential PET-MAD searched, at 0 K with static nuclei. One-shot HSE06 is HSE06's energy and levels on r²SCAN+rVV10's orbitals, without self-consistency. It hasn't been checked against measurements. A search with twice the effort, from another seed, found a lower form, by over 0.02 J/m², in 3 of 34 films with an ending or moved ions that keep their phase. The largest gain was 0.09 J/m², or 8% of their mean surface energy. The records give the forms so found, but a film with no such start may have missed as much."], "members": [{"member": "at -3% biaxial strain", "note": "A film that we count as having left this phase is 0.06 J/m² lower in r²SCAN+rVV10. The bare film that its change counts from is only metastable, 0.80 J/m² over one that has left the phase, in r²SCAN+rVV10.", "r²SCAN+rVV10": 464.6, "r²SCAN": 424.6, "PBEsol": 384.8, "LDA": 398.2, "one-shot HSE06": 403.8, "HSE06": 402.6}, {"member": "at -1.5% biaxial strain", "note": "The bare film that its change counts from is only metastable, 0.57 J/m² over one that has left the phase, in r²SCAN+rVV10.", "r²SCAN+rVV10": 432.0, "r²SCAN": 390.1, "PBEsol": 357.6, "LDA": 376.0, "one-shot HSE06": 371.1, "HSE06": 370.8}, {"member": "at its crystal's own lattice", "note": "The bare film that its change counts from is only metastable, 0.37 J/m² over one that has left the phase, in r²SCAN+rVV10.", "r²SCAN+rVV10": 430.0, "r²SCAN": 382.6, "PBEsol": 361.9, "LDA": 397.3, "one-shot HSE06": 371.9, "HSE06": 371.5}, {"member": "at +1.5% biaxial strain", "r²SCAN+rVV10": 461.0, "r²SCAN": 407.7, "PBEsol": 396.8, "LDA": 449.1, "one-shot HSE06": 404.5, "HSE06": 404.0}, {"member": "at +3% biaxial strain", "note": "Its faces have over 11 μC/cm² of uncancelled charge.", "r²SCAN+rVV10": 520.7, "r²SCAN": 461.1, "PBEsol": 458.4, "LDA": 528.9, "one-shot HSE06": 463.9}, {"member": "with its lattice free", "r²SCAN+rVV10": 417.6, "r²SCAN": 373.5, "PBEsol": 347.3, "LDA": 375.0, "one-shot HSE06": 360.4, "HSE06": 360.1}], "agreement": {"margin": 3.0, "all methods": {"on_each_member's_sign": {"agree": 6, "disagree": 0}, "on_each_pair's_order": {"agree": 11, "disagree": 2, "too_close_to_tell": 2}}, "r²SCAN against r²SCAN+rVV10": {"on_each_member's_sign": {"agree": 6, "disagree": 0}, "on_each_pair's_order": {"agree": 14, "disagree": 0, "too_close_to_tell": 1}, "mean_difference": -47.7, "mean_absolute_difference_as_percent_of_the_mean_size": 10.5, "mean_absolute_difference_in_changes_between_members_as_percent_of_their_mean_size": 20.9}, "PBEsol against r²SCAN+rVV10": {"on_each_member's_sign": {"agree": 6, "disagree": 0}, "on_each_pair's_order": {"agree": 13, "disagree": 1, "too_close_to_tell": 1}, "mean_difference": -69.9, "mean_absolute_difference_as_percent_of_the_mean_size": 15.4, "mean_absolute_difference_in_changes_between_members_as_percent_of_their_mean_size": 18.6}, "LDA against r²SCAN+rVV10": {"on_each_member's_sign": {"agree": 6, "disagree": 0}, "on_each_pair's_order": {"agree": 11, "disagree": 1, "too_close_to_tell": 3}, "mean_difference": -33.6, "mean_absolute_difference_as_percent_of_the_mean_size": 8.0, "mean_absolute_difference_in_changes_between_members_as_percent_of_their_mean_size": 79.5}, "one-shot HSE06 against r²SCAN+rVV10": {"on_each_member's_sign": {"agree": 6, "disagree": 0}, "on_each_pair's_order": {"agree": 13, "disagree": 0, "too_close_to_tell": 2}, "mean_difference": -58.4, "mean_absolute_difference_as_percent_of_the_mean_size": 12.9, "mean_absolute_difference_in_changes_between_members_as_percent_of_their_mean_size": 5.4}, "HSE06 against r²SCAN+rVV10": {"on_each_member's_sign": {"agree": 5, "disagree": 0}, "on_each_pair's_order": {"agree": 8, "disagree": 0, "too_close_to_tell": 2}, "mean_difference": -59.2, "mean_absolute_difference_as_percent_of_the_mean_size": 13.4, "mean_absolute_difference_in_changes_between_members_as_percent_of_their_mean_size": 11.0}}}, {"quantity": "the film's gap, in eV", "methods_and_checks": ["Single points, in VASP unless another code is named, on r²SCAN+rVV10 structures that the learned potential PET-MAD searched, at 0 K with static nuclei. One-shot HSE06 is HSE06's energy and levels on r²SCAN+rVV10's orbitals, without self-consistency. The crystals' ionisation energies in HSE06, one-shot or self-consistent, against 9 from photoemission on oxides and GaN: 7% off on average (our mark is 10%), and 3 are too large in size; the changes between them are 71% off (mark 50%), and 24 of 27 go the right way. This missed our marks. A search with twice the effort, from another seed, found a lower form, by over 0.02 J/m², in 3 of 34 films with an ending or moved ions that keep their phase. The largest gain was 0.09 J/m², or 8% of their mean surface energy. The records give the forms so found, but a film with no such start may have missed as much. With hydrogen on the faces, the levels depend on which of several nearly tied arrangements is lowest. In 33 of our first 94 watered films with several forms, those within 0.1 eV of each other differed by over 0.5 eV in the vacuum's step, and by up to 1.9 eV, or 30% of an ionisation energy. One-shot gaps are wider than self-consistent ones by 10% in TiO2, 32% in CeO2, and within 5% of them in our other compounds that had both."], "members": [{"member": "at -3% biaxial strain", "note": "A film that we count as having left this phase is 0.06 J/m² lower in r²SCAN+rVV10. The bare film that its change counts from is only metastable, 0.80 J/m² over one that has left the phase, in r²SCAN+rVV10.", "r²SCAN+rVV10": 3.58, "one-shot HSE06": 4.81, "HSE06": 4.59}, {"member": "at -1.5% biaxial strain", "note": "The bare film that its change counts from is only metastable, 0.57 J/m² over one that has left the phase, in r²SCAN+rVV10.", "r²SCAN+rVV10": 3.98, "one-shot HSE06": 5.17, "HSE06": 4.97}, {"member": "at its crystal's own lattice", "note": "The bare film that its change counts from is only metastable, 0.37 J/m² over one that has left the phase, in r²SCAN+rVV10.", "r²SCAN+rVV10": 3.82, "one-shot HSE06": 5.01, "HSE06": 4.79}, {"member": "at +1.5% biaxial strain", "r²SCAN+rVV10": 3.66, "one-shot HSE06": 4.85, "HSE06": 4.62}, {"member": "at +3% biaxial strain", "note": "Its faces have over 11 μC/cm² of uncancelled charge.", "r²SCAN+rVV10": 3.48, "one-shot HSE06": 4.66}, {"member": "with its lattice free", "r²SCAN+rVV10": 4.14, "one-shot HSE06": 5.34, "HSE06": 5.16}], "agreement": {"margin": 0.05, "all methods": {"on_each_member's_sign": {"agree": 6, "disagree": 0}, "on_each_pair's_order": {"agree": 14, "disagree": 0, "too_close_to_tell": 1}}, "one-shot HSE06 against r²SCAN+rVV10": {"on_each_member's_sign": {"agree": 6, "disagree": 0}, "on_each_pair's_order": {"agree": 14, "disagree": 0, "too_close_to_tell": 1}, "mean_difference": 1.2, "mean_absolute_difference_as_percent_of_the_mean_size": 31.7, "mean_absolute_difference_in_changes_between_members_as_percent_of_their_mean_size": 6.0}, "HSE06 against r²SCAN+rVV10": {"on_each_member's_sign": {"agree": 5, "disagree": 0}, "on_each_pair's_order": {"agree": 9, "disagree": 0, "too_close_to_tell": 1}, "mean_difference": 0.99, "mean_absolute_difference_as_percent_of_the_mean_size": 25.8, "mean_absolute_difference_in_changes_between_members_as_percent_of_their_mean_size": 11.1}}}, {"quantity": "the crystal's ionisation energy through the film's faces, as their mean, in eV", "methods_and_checks": ["Single points, in VASP unless another code is named, on r²SCAN+rVV10 structures that the learned potential PET-MAD searched, at 0 K with static nuclei. One-shot HSE06 is HSE06's energy and levels on r²SCAN+rVV10's orbitals, without self-consistency. The crystals' ionisation energies in HSE06, one-shot or self-consistent, against 9 from photoemission on oxides and GaN: 7% off on average (our mark is 10%), and 3 are too large in size; the changes between them are 71% off (mark 50%), and 24 of 27 go the right way. This missed our marks. A search with twice the effort, from another seed, found a lower form, by over 0.02 J/m², in 3 of 34 films with an ending or moved ions that keep their phase. The largest gain was 0.09 J/m², or 8% of their mean surface energy. The records give the forms so found, but a film with no such start may have missed as much. With hydrogen on the faces, the levels depend on which of several nearly tied arrangements is lowest. In 33 of our first 94 watered films with several forms, those within 0.1 eV of each other differed by over 0.5 eV in the vacuum's step, and by up to 1.9 eV, or 30% of an ionisation energy. One-shot gaps are wider than self-consistent ones by 10% in TiO2, 32% in CeO2, and within 5% of them in our other compounds that had both."], "members": [{"member": "at -3% biaxial strain", "note": "A film that we count as having left this phase is 0.06 J/m² lower in r²SCAN+rVV10. The bare film that its change counts from is only metastable, 0.80 J/m² over one that has left the phase, in r²SCAN+rVV10.", "r²SCAN+rVV10": 6.75, "one-shot HSE06": 7.5, "HSE06": 7.47}, {"member": "at -1.5% biaxial strain", "note": "The bare film that its change counts from is only metastable, 0.57 J/m² over one that has left the phase, in r²SCAN+rVV10.", "r²SCAN+rVV10": 6.73, "one-shot HSE06": 7.48, "HSE06": 7.48}, {"member": "at its crystal's own lattice", "note": "The bare film that its change counts from is only metastable, 0.37 J/m² over one that has left the phase, in r²SCAN+rVV10.", "r²SCAN+rVV10": 6.69, "one-shot HSE06": 7.44, "HSE06": 7.43}, {"member": "at +1.5% biaxial strain", "r²SCAN+rVV10": 6.63, "one-shot HSE06": 7.37, "HSE06": 7.36}, {"member": "at +3% biaxial strain", "note": "Its faces have over 11 μC/cm² of uncancelled charge."}, {"member": "with its lattice free", "r²SCAN+rVV10": 6.72, "one-shot HSE06": 7.47, "HSE06": 7.47}], "agreement": {"margin": 0.05, "all methods": {"on_each_member's_sign": {"agree": 5, "disagree": 0}, "on_each_pair's_order": {"agree": 4, "disagree": 0, "too_close_to_tell": 6}}, "one-shot HSE06 against r²SCAN+rVV10": {"on_each_member's_sign": {"agree": 5, "disagree": 0}, "on_each_pair's_order": {"agree": 5, "disagree": 0, "too_close_to_tell": 5}, "mean_difference": 0.748, "mean_absolute_difference_as_percent_of_the_mean_size": 11.2, "mean_absolute_difference_in_changes_between_members_as_percent_of_their_mean_size": 7.1}, "HSE06 against r²SCAN+rVV10": {"on_each_member's_sign": {"agree": 5, "disagree": 0}, "on_each_pair's_order": {"agree": 4, "disagree": 0, "too_close_to_tell": 6}, "mean_difference": 0.738, "mean_absolute_difference_as_percent_of_the_mean_size": 11.0, "mean_absolute_difference_in_changes_between_members_as_percent_of_their_mean_size": 28.6}}}, {"quantity": "the energy of the change from the bare film, against free H2O at 0 K, in eV for each pair of charges", "methods_and_checks": ["Single points, in VASP unless another code is named, on r²SCAN+rVV10 structures that the learned potential PET-MAD searched, at 0 K with static nuclei. One-shot HSE06 is HSE06's energy and levels on r²SCAN+rVV10's orbitals, without self-consistency. It hasn't been checked against measurements. A search with twice the effort, from another seed, found a lower form, by over 0.02 J/m², in 3 of 34 films with an ending or moved ions that keep their phase. The largest gain was 0.09 J/m², or 8% of their mean surface energy. The records give the forms so found, but a film with no such start may have missed as much."], "members": [{"member": "at -3% biaxial strain", "note": "A film that we count as having left this phase is 0.06 J/m² lower in r²SCAN+rVV10. The bare film that its change counts from is only metastable, 0.80 J/m² over one that has left the phase, in r²SCAN+rVV10.", "r²SCAN+rVV10": -4.34, "r²SCAN": -4.221, "PBEsol": -4.089, "LDA": -4.508, "one-shot HSE06": -4.021, "HSE06": -4.042}, {"member": "at -1.5% biaxial strain", "note": "The bare film that its change counts from is only metastable, 0.57 J/m² over one that has left the phase, in r²SCAN+rVV10.", "r²SCAN+rVV10": -3.549, "r²SCAN": -3.376, "PBEsol": -3.269, "LDA": -3.701, "one-shot HSE06": -3.166, "HSE06": -3.169}, {"member": "at its crystal's own lattice", "note": "The bare film that its change counts from is only metastable, 0.37 J/m² over one that has left the phase, in r²SCAN+rVV10.", "r²SCAN+rVV10": -2.824, "r²SCAN": -2.661, "PBEsol": -2.476, "LDA": -2.794, "one-shot HSE06": -2.449, "HSE06": -2.451}], "agreement": {"margin": 0.03, "all methods": {"on_each_member's_sign": {"agree": 3, "disagree": 0}, "on_each_pair's_order": {"agree": 3, "disagree": 0}}, "r²SCAN against r²SCAN+rVV10": {"on_each_member's_sign": {"agree": 3, "disagree": 0}, "on_each_pair's_order": {"agree": 3, "disagree": 0}, "mean_difference": 0.152, "mean_absolute_difference_as_percent_of_the_mean_size": 4.2, "mean_absolute_difference_in_changes_between_members_as_percent_of_their_mean_size": 3.6}, "PBEsol against r²SCAN+rVV10": {"on_each_member's_sign": {"agree": 3, "disagree": 0}, "on_each_pair's_order": {"agree": 3, "disagree": 0}, "mean_difference": 0.293, "mean_absolute_difference_as_percent_of_the_mean_size": 8.2, "mean_absolute_difference_in_changes_between_members_as_percent_of_their_mean_size": 6.4}, "LDA against r²SCAN+rVV10": {"on_each_member's_sign": {"agree": 3, "disagree": 0}, "on_each_pair's_order": {"agree": 3, "disagree": 0}, "mean_difference": -0.0967, "mean_absolute_difference_as_percent_of_the_mean_size": 3.3, "mean_absolute_difference_in_changes_between_members_as_percent_of_their_mean_size": 13.1}, "one-shot HSE06 against r²SCAN+rVV10": {"on_each_member's_sign": {"agree": 3, "disagree": 0}, "on_each_pair's_order": {"agree": 3, "disagree": 0}, "mean_difference": 0.359, "mean_absolute_difference_as_percent_of_the_mean_size": 10.1, "mean_absolute_difference_in_changes_between_members_as_percent_of_their_mean_size": 4.2}, "HSE06 against r²SCAN+rVV10": {"on_each_member's_sign": {"agree": 3, "disagree": 0}, "on_each_pair's_order": {"agree": 3, "disagree": 0}, "mean_difference": 0.35, "mean_absolute_difference_as_percent_of_the_mean_size": 9.8, "mean_absolute_difference_in_changes_between_members_as_percent_of_their_mean_size": 5.4}}}, {"quantity": "the mean surface stress, in N/m", "methods_and_checks": ["Single points, in VASP unless another code is named, on r²SCAN+rVV10 structures that the learned potential PET-MAD searched, at 0 K with static nuclei. One-shot HSE06 is HSE06's energy and levels on r²SCAN+rVV10's orbitals, without self-consistency. It hasn't been checked against measurements. A search with twice the effort, from another seed, found a lower form, by over 0.02 J/m², in 3 of 34 films with an ending or moved ions that keep their phase. The largest gain was 0.09 J/m², or 8% of their mean surface energy. The records give the forms so found, but a film with no such start may have missed as much."], "members": [{"member": "at -3% biaxial strain", "note": "A film that we count as having left this phase is 0.06 J/m² lower in r²SCAN+rVV10. The bare film that its change counts from is only metastable, 0.80 J/m² over one that has left the phase, in r²SCAN+rVV10.", "r²SCAN+rVV10": 5.63}, {"member": "at -1.5% biaxial strain", "note": "The bare film that its change counts from is only metastable, 0.57 J/m² over one that has left the phase, in r²SCAN+rVV10.", "r²SCAN+rVV10": 1.96}, {"member": "at its crystal's own lattice", "note": "The bare film that its change counts from is only metastable, 0.37 J/m² over one that has left the phase, in r²SCAN+rVV10.", "r²SCAN+rVV10": 1.78}, {"member": "at +1.5% biaxial strain", "r²SCAN+rVV10": 1.59}, {"member": "at +3% biaxial strain", "note": "Its faces have over 11 μC/cm² of uncancelled charge."}]}, {"quantity": "the vacuum's level beside the polarisation's negative face, over that beside its positive one, in eV", "methods_and_checks": ["Single points, in VASP unless another code is named, on r²SCAN+rVV10 structures that the learned potential PET-MAD searched, at 0 K with static nuclei. One-shot HSE06 is HSE06's energy and levels on r²SCAN+rVV10's orbitals, without self-consistency. It hasn't been checked against measurements. A search with twice the effort, from another seed, found a lower form, by over 0.02 J/m², in 3 of 34 films with an ending or moved ions that keep their phase. The largest gain was 0.09 J/m², or 8% of their mean surface energy. The records give the forms so found, but a film with no such start may have missed as much. With hydrogen on the faces, the levels depend on which of several nearly tied arrangements is lowest. In 33 of our first 94 watered films with several forms, those within 0.1 eV of each other differed by over 0.5 eV in the vacuum's step, and by up to 1.9 eV, or 30% of an ionisation energy."], "members": [{"member": "at -3% biaxial strain", "note": "A film that we count as having left this phase is 0.06 J/m² lower in r²SCAN+rVV10. The bare film that its change counts from is only metastable, 0.80 J/m² over one that has left the phase, in r²SCAN+rVV10.", "r²SCAN+rVV10": -1.02, "r²SCAN": -1.03, "PBEsol": -0.86, "LDA": -0.81}, {"member": "at -1.5% biaxial strain", "note": "The bare film that its change counts from is only metastable, 0.57 J/m² over one that has left the phase, in r²SCAN+rVV10.", "r²SCAN+rVV10": -0.88, "r²SCAN": -0.89, "PBEsol": -0.75, "LDA": -0.71}, {"member": "at its crystal's own lattice", "note": "The bare film that its change counts from is only metastable, 0.37 J/m² over one that has left the phase, in r²SCAN+rVV10.", "r²SCAN+rVV10": -1.14, "r²SCAN": -1.15, "PBEsol": -0.99, "LDA": -0.96}, {"member": "at +1.5% biaxial strain", "r²SCAN+rVV10": -1.38, "r²SCAN": -1.42, "PBEsol": -1.23, "LDA": -1.2}, {"member": "at +3% biaxial strain", "note": "Its faces have over 11 μC/cm² of uncancelled charge.", "r²SCAN+rVV10": -1.67, "r²SCAN": -1.7, "PBEsol": -1.51, "LDA": -1.48}, {"member": "with its lattice free", "r²SCAN+rVV10": -0.85, "r²SCAN": -0.86, "PBEsol": -0.73, "LDA": -0.69}], "agreement": {"margin": 0.05, "all methods": {"on_each_member's_sign": {"agree": 6, "disagree": 0}, "on_each_pair's_order": {"agree": 14, "disagree": 0, "too_close_to_tell": 1}}, "r²SCAN against r²SCAN+rVV10": {"on_each_member's_sign": {"agree": 6, "disagree": 0}, "on_each_pair's_order": {"agree": 14, "disagree": 0, "too_close_to_tell": 1}, "mean_difference": -0.0183, "mean_absolute_difference_as_percent_of_the_mean_size": 1.6, "mean_absolute_difference_in_changes_between_members_as_percent_of_their_mean_size": 3.7}, "PBEsol against r²SCAN+rVV10": {"on_each_member's_sign": {"agree": 6, "disagree": 0}, "on_each_pair's_order": {"agree": 14, "disagree": 0, "too_close_to_tell": 1}, "mean_difference": 0.145, "mean_absolute_difference_as_percent_of_the_mean_size": 12.5, "mean_absolute_difference_in_changes_between_members_as_percent_of_their_mean_size": 5.1}, "LDA against r²SCAN+rVV10": {"on_each_member's_sign": {"agree": 6, "disagree": 0}, "on_each_pair's_order": {"agree": 14, "disagree": 0, "too_close_to_tell": 1}, "mean_difference": 0.182, "mean_absolute_difference_as_percent_of_the_mean_size": 15.7, "mean_absolute_difference_in_changes_between_members_as_percent_of_their_mean_size": 5.4}}}, {"quantity": "the polar shift in the film's middle, as a percentage of the crystal's", "methods_and_checks": ["Single points, in VASP unless another code is named, on r²SCAN+rVV10 structures that the learned potential PET-MAD searched, at 0 K with static nuclei. One-shot HSE06 is HSE06's energy and levels on r²SCAN+rVV10's orbitals, without self-consistency. It hasn't been checked against measurements. A search with twice the effort, from another seed, found a lower form, by over 0.02 J/m², in 3 of 34 films with an ending or moved ions that keep their phase. The largest gain was 0.09 J/m², or 8% of their mean surface energy. The records give the forms so found, but a film with no such start may have missed as much. With hydrogen on the faces, the levels depend on which of several nearly tied arrangements is lowest. In 33 of our first 94 watered films with several forms, those within 0.1 eV of each other differed by over 0.5 eV in the vacuum's step, and by up to 1.9 eV, or 30% of an ionisation energy."], "members": [{"member": "at -3% biaxial strain", "note": "A film that we count as having left this phase is 0.06 J/m² lower in r²SCAN+rVV10. The bare film that its change counts from is only metastable, 0.80 J/m² over one that has left the phase, in r²SCAN+rVV10.", "r²SCAN+rVV10": 80.0}, {"member": "at -1.5% biaxial strain", "note": "The bare film that its change counts from is only metastable, 0.57 J/m² over one that has left the phase, in r²SCAN+rVV10.", "r²SCAN+rVV10": 105.0}, {"member": "at its crystal's own lattice", "note": "The bare film that its change counts from is only metastable, 0.37 J/m² over one that has left the phase, in r²SCAN+rVV10.", "r²SCAN+rVV10": 106.0}, {"member": "at +1.5% biaxial strain", "r²SCAN+rVV10": 109.0}, {"member": "at +3% biaxial strain", "note": "Its faces have over 11 μC/cm² of uncancelled charge.", "r²SCAN+rVV10": 113.0}, {"member": "with its lattice free", "r²SCAN+rVV10": 113.0}]}]}